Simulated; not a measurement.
{"formula": "GdCuO3", "space_group": "Pnma", "property": "infrared spectrum", "method": {"name": "r²SCAN, from the harmonic vibrations at Γ and the Born charges, with those charges from Berry phases, and with the electronic permittivity in HSE06", "program": "dft", "known_error": "In our tests of r²SCAN on 200 measured infrared and Raman lines of 41 crystals, half of the frequencies were within 1.6% and nine in ten within 7%, soft ones worst, but no intensity was compared with a measurement; none of those tests was on a magnet."}, "notes": ["In our tests HSE06's electronic permittivity was 5% below the measured one in MnO, and 7 to 25% below PBEsol+U's in four oxides.", "By symmetry, the optical modes are 7Ag + 5B1g + 7B2g + 5B3g, seen in Raman spectra alone; 9B1u + 7B2u + 9B3u, seen in infrared spectra alone; and 8Au, seen in neither.", "Only a few kinds of bond are examined in naming a mode's motion, so it may also stretch others.", "The lines are at their harmonic, transverse frequencies. Stability away from Γ wasn't calculated. Intensities are areas, averaged over directions and for a mole of the formula as it's written. A relative one has the largest as 100, and is null where symmetry forbids the line. Brackets give the direction of the field that is absorbed. Only the main shares of the kinetic energy are given.", "The remaining notes are on the crystal's structure and ground state.", "r²SCAN can choose the wrong magnetic order, or give one to a crystal that really has none."], "caution": "Some of these results are doubtful; see the notes after them.", "values": {"infrared_active_lines": 25, "strongest_line_cm-1": 399, "its_intensity_km_per_mol": 444, "total_intensity_km_per_mol": 2853, "highest_polar_longitudinal_frequency_cm-1": 673, "lines": [{"frequency_cm-1": 77, "symmetry": "Au", "relative_intensity": null, "raman_active": false, "kinetic_energy": "Gd 70%, Cu 26%"}, {"frequency_cm-1": 84, "symmetry": "B3u (∥ a)", "relative_intensity": 0, "raman_active": false, "kinetic_energy": "Gd 65%, Cu 26%"}, {"frequency_cm-1": 109, "symmetry": "Ag", "relative_intensity": null, "raman_active": true, "kinetic_energy": "Gd 96%"}, {"frequency_cm-1": 112, "symmetry": "B2g", "relative_intensity": null, "raman_active": true, "kinetic_energy": "Gd 99%"}, {"frequency_cm-1": 113, "symmetry": "B1u (∥ c)", "relative_intensity": 0, "raman_active": false, "kinetic_energy": "Gd 59%, Cu 34%"}, {"frequency_cm-1": 134, "symmetry": "Ag", "relative_intensity": null, "raman_active": true, "kinetic_energy": "Gd 98%"}, {"frequency_cm-1": 151, "symmetry": "B3g", "relative_intensity": null, "raman_active": true, "kinetic_energy": "Gd 100%"}, {"frequency_cm-1": 162, "symmetry": "Au", "relative_intensity": null, "raman_active": false, "kinetic_energy": "Cu 66%, O 26%"}, {"frequency_cm-1": 164, "symmetry": "B2g", "relative_intensity": null, "raman_active": true, "kinetic_energy": "Gd 98%"}, {"frequency_cm-1": 164, "symmetry": "B2u (∥ b)", "relative_intensity": 19, "raman_active": false, "kinetic_energy": "Cu 64%, Gd 26%"}, {"frequency_cm-1": 168, "symmetry": "B1u (∥ c)", "relative_intensity": 4, "raman_active": false, "kinetic_energy": "Cu 56%, Gd 37%"}, {"frequency_cm-1": 176, "symmetry": "B1g", "relative_intensity": null, "raman_active": true, "kinetic_energy": "Gd 98%"}, {"frequency_cm-1": 178, "symmetry": "Au", "relative_intensity": null, "raman_active": false, "kinetic_energy": "Cu 67%, Gd 19%"}, {"frequency_cm-1": 178, "symmetry": "B1u (∥ c)", "relative_intensity": 46, "raman_active": false, "kinetic_energy": "Cu 41%, Gd 32%, O 27%"}, {"frequency_cm-1": 180, "symmetry": "B2u (∥ b)", "relative_intensity": 7, "raman_active": false, "kinetic_energy": "Cu 64%, O 23%"}, {"frequency_cm-1": 186, "symmetry": "B3u (∥ a)", "relative_intensity": 9, "raman_active": false, "kinetic_energy": "Cu 56%, Gd 40%"}, {"frequency_cm-1": 201, "symmetry": "Au", "relative_intensity": null, "raman_active": false, "kinetic_energy": "Cu 63%, O 35%"}, {"frequency_cm-1": 216, "symmetry": "B3u (∥ a)", "relative_intensity": 13, "raman_active": false, "kinetic_energy": "Cu 46%, Gd 29%, O 25%"}, {"frequency_cm-1": 227, "symmetry": "B2u (∥ b)", "relative_intensity": 0, "raman_active": false, "kinetic_energy": "Cu 64%, O 36%"}, {"frequency_cm-1": 272, "symmetry": "B3u (∥ a)", "relative_intensity": 15, "raman_active": false, "kinetic_energy": "Cu 61%, O 35%"}, {"frequency_cm-1": 281, "symmetry": "B1u (∥ c)", "relative_intensity": 1, "raman_active": false, "kinetic_energy": "Cu 48%, O 41%"}, {"frequency_cm-1": 296, "symmetry": "B1g", "relative_intensity": null, "raman_active": true, "kinetic_energy": "O 99%"}, {"frequency_cm-1": 299, "symmetry": "Ag", "relative_intensity": null, "raman_active": true, "kinetic_energy": "O 99%"}, {"frequency_cm-1": 307, "symmetry": "Ag", "relative_intensity": null, "raman_active": true, "kinetic_energy": "O 98%"}, {"frequency_cm-1": 311, "symmetry": "B2g", "relative_intensity": null, "raman_active": true, "kinetic_energy": "O 98%"}, {"frequency_cm-1": 316, "symmetry": "B2u (∥ b)", "relative_intensity": 5, "raman_active": false, "kinetic_energy": "O 80%, Cu 19%"}, {"frequency_cm-1": 322, "symmetry": "B3u (∥ a)", "relative_intensity": 27, "raman_active": false, "kinetic_energy": "O 93%"}, {"frequency_cm-1": 330, "symmetry": "B1u (∥ c)", "relative_intensity": 71, "raman_active": false, "kinetic_energy": "O 86%"}, {"frequency_cm-1": 332, "symmetry": "B3g", "relative_intensity": null, "raman_active": true, "kinetic_energy": "O 100%"}, {"frequency_cm-1": 340, "symmetry": "B1g", "relative_intensity": null, "raman_active": true, "kinetic_energy": "O 99%"}, {"frequency_cm-1": 348, "symmetry": "Ag", "relative_intensity": null, "raman_active": true, "kinetic_energy": "O 98%"}, {"frequency_cm-1": 351, "symmetry": "B3g", "relative_intensity": null, "raman_active": true, "kinetic_energy": "O 100%"}, {"frequency_cm-1": 351, "symmetry": "Au", "relative_intensity": null, "raman_active": false, "kinetic_energy": "O 86%"}, {"frequency_cm-1": 352, "symmetry": "B2g", "relative_intensity": null, "raman_active": true, "kinetic_energy": "O 100%"}, {"frequency_cm-1": 381, "symmetry": "B3u (∥ a)", "relative_intensity": 59, "raman_active": false, "kinetic_energy": "O 69%, Cu 30%"}, {"frequency_cm-1": 390, "symmetry": "Au", "relative_intensity": null, "raman_active": false, "kinetic_energy": "O 84%, Cu 15%"}, {"frequency_cm-1": 395, "symmetry": "B2g", "relative_intensity": null, "raman_active": true, "kinetic_energy": "O 99%"}, {"frequency_cm-1": 399, "symmetry": "B2u (∥ b)", "relative_intensity": 100, "raman_active": false, "kinetic_energy": "O 80%, Cu 19%"}, {"frequency_cm-1": 423, "symmetry": "B1u (∥ c)", "relative_intensity": 32, "raman_active": false, "kinetic_energy": "O 61%, Cu 39%"}, {"frequency_cm-1": 481, "symmetry": "B1g", "relative_intensity": null, "raman_active": true, "kinetic_energy": "O 100%", "motion": "stretches Cu–O"}, {"frequency_cm-1": 486, "symmetry": "B1u (∥ c)", "relative_intensity": 13, "raman_active": false, "kinetic_energy": "O 96%"}, {"frequency_cm-1": 491, "symmetry": "B3g", "relative_intensity": null, "raman_active": true, "kinetic_energy": "O 100%", "motion": "stretches Cu–O"}, {"frequency_cm-1": 497, "symmetry": "Ag", "relative_intensity": null, "raman_active": true, "kinetic_energy": "O 100%", "motion": "stretches Cu–O"}, {"frequency_cm-1": 497, "symmetry": "B3u (∥ a)", "relative_intensity": 1, "raman_active": false, "kinetic_energy": "O 98%"}, {"frequency_cm-1": 507, "symmetry": "Ag", "relative_intensity": null, "raman_active": true, "kinetic_energy": "O 100%"}, {"frequency_cm-1": 523, "symmetry": "B2g", "relative_intensity": null, "raman_active": true, "kinetic_energy": "O 99%"}, {"frequency_cm-1": 524, "symmetry": "B1u (∥ c)", "relative_intensity": 15, "raman_active": false, "kinetic_energy": "O 87%"}, {"frequency_cm-1": 531, "symmetry": "B3u (∥ a)", "relative_intensity": 0, "raman_active": false, "kinetic_energy": "O 78%, Cu 22%"}, {"frequency_cm-1": 570, "symmetry": "B2g", "relative_intensity": null, "raman_active": true, "kinetic_energy": "O 100%", "motion": "stretches Cu–O"}, {"frequency_cm-1": 583, "symmetry": "B2u (∥ b)", "relative_intensity": 6, "raman_active": false, "kinetic_energy": "O 71%, Cu 29%", "motion": "stretches Cu–O"}, {"frequency_cm-1": 585, "symmetry": "Au", "relative_intensity": null, "raman_active": false, "kinetic_energy": "O 66%, Cu 34%", "motion": "stretches Cu–O"}, {"frequency_cm-1": 591, "symmetry": "B1g", "relative_intensity": null, "raman_active": true, "kinetic_energy": "O 100%", "motion": "stretches Cu–O"}, {"frequency_cm-1": 601, "symmetry": "B1u (∥ c)", "relative_intensity": 77, "raman_active": false, "kinetic_energy": "O 71%, Cu 28%", "motion": "stretches Cu–O"}, {"frequency_cm-1": 605, "symmetry": "B3u (∥ a)", "relative_intensity": 29, "raman_active": false, "kinetic_energy": "O 72%, Cu 28%", "motion": "stretches Cu–O"}, {"frequency_cm-1": 607, "symmetry": "B3g", "relative_intensity": null, "raman_active": true, "kinetic_energy": "O 100%", "motion": "stretches Cu–O"}, {"frequency_cm-1": 618, "symmetry": "Au", "relative_intensity": null, "raman_active": false, "kinetic_energy": "O 84%, Cu 16%", "motion": "stretches Cu–O"}, {"frequency_cm-1": 625, "symmetry": "B2u (∥ b)", "relative_intensity": 91, "raman_active": false, "kinetic_energy": "O 83%, Cu 17%", "motion": "stretches Cu–O"}]}, "structure": {"cell": {"a": 6.292, "b": 7.027, "c": 5.253}, "sites": [["Gd", "4c", 0.1034, 0.25, 0.4747], ["Cu", "4a", 0, 0, 0], ["O", "4c", 0.4608, 0.25, 0.6132], ["O", "8d", 0.1554, 0.5476, 0.7113]], "relaxed_in": "r²SCAN", "starting_structure": "a calculated one from the Open Quantum Materials Database"}, "ground_state": {"method": "r²SCAN", "program": "dft", "energy_above_hull_meV_per_atom": 28, "magnetic_order": "antiferromagnetic", "kind_of_order_is_decided_in_this_method": false}, "notes_on_the_results": {"notes": ["The second strongest line, at 625 cm⁻¹, is 91% as strong as the strongest, so a small error could make them change places.", "The Born charges, as means over directions and each element's atoms, are 3.98 for Gd, 1.94 for Cu and −1.98 for O. A line's dipole needn't follow from the mean Born charges, since their principal values run from 0.98 to 2.76 for Cu and from −2.65 to −1.13 for O.", "The remaining notes are on the crystal's structure and ground state.", "Learned potentials relaxed some other structures of this formula and put them higher, and DFT didn't calculate them, so one may still be lower.", "The magnetic order is undecided, since the lowest states are too close to rank with confidence.", "In r²SCAN, a gap as narrow as this crystal's is often half the real one, or less."]}, "run_times": {"this_property": ["r²SCAN finite-difference Γ-point phonons with their ground state (20 atoms, 160 k-points, spin-polarised): 15 min on 16 vCPUs (AMD EPYC).", "r²SCAN single point with Berry-phase polarisation, 18 runs (20 atoms, 252 k-points, spin-polarised): 34 to 83 s each on 16 vCPUs (AMD EPYC), summing to 19 min.", "HSE06 single point (20 atoms, 36 k-points, spin-polarised): 63 s on 16 vCPUs (AMD EPYC).", "HSE06 DFPT permittivity and Born charges with their ground state (20 atoms, 36 k-points, further k-points of its own for the field's response, spin-polarised): 10 min on 32 vCPUs (AMD EPYC).", "Together these used 15 vCPU-hours."]}}